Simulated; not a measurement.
{"formula": "La3Mg3PdAu2", "space_group": "P-62m", "property": "Bader charges", "method": {"name": "r²SCAN, with Bader's analysis of the density", "program": "our DFT code", "known_error": "In our tests on over 100 crystals, our DFT code's and VASP's mean charges of an element differed by 0.01 e in the median, and by about 0.3 e at most, in perchlorates, where our DFT code's match a calculation with all the electrons."}, "notes": ["A Bader charge is not an oxidation state: in a salt it's usually smaller, and in an alloy it also counts how the atoms share the space.", "Our own script averages the atoms' charges, and gives any maximum of the density on a bond between two like atoms of a non-metal or metalloid to those atoms.", "Electrons between the atoms, as in an electride, count as an atom's unless the density has a maximum there.", "The values leave out spin–orbit coupling."], "structure": {"cell": {"a": 7.896, "c": 4.174}, "sites": [["La", "3f", 0.4153, 0, 0], ["Mg", "3g", 0.7698, 0, 0.5], ["Pd", "1a", 0, 0, 0], ["Au", "2d", "1/3", "2/3", 0.5]], "relaxed_in": "r²SCAN", "starting_structure": "a calculated one from the Open Quantum Materials Database"}, "values": {"mean_charges_e": {"La": 1.36, "Mg": 1.23, "Pd": -3.17, "Au": -2.3}, "mean_basin_volumes_Å3": {"La": 24.7, "Mg": 9.9, "Pd": 44.4, "Au": 38.6}}, "ground_state": {"method": "r²SCAN", "program": "our DFT code", "energy_above_hull_meV_per_atom": 6, "magnetic_order": "none"}, "run_times": {"this_property": ["Our DFT code, r²SCAN single point with Bader charges (9 atoms, 588 k-points): 42 s on 4 vCPUs (AMD EPYC)."]}}